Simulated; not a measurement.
{"formula": "CrNb3Te6", "space_group": "P6_322", "property": "band gap", "method": {"name": "HSE06, without phonons or spin–orbit coupling", "program": "dft", "known_error": "In our tests HSE06 left no gap in two magnets that are measured to have one of about 1 eV or more."}, "notes": ["The calculation keeps the crystal's symmetry, so it could miss a gap that needs orbitals or charges to order, or atoms to pair.", "Spin–orbit coupling, which is left out, can open a gap in a partly filled 4d or 5d shell.", "The remaining notes are on the crystal's structure and ground state.", "r²SCAN+rVV10 can give a metal moments that are too large, or that the real one lacks, and can choose the wrong order."], "structure": {"cell": {"a": 6.472, "c": 13.652}, "sites": [["Cr", "2c", "1/3", "2/3", 0.25], ["Nb", "2a", 0, 0, 0], ["Nb", "4f", "1/3", "2/3", 0.0016], ["Te", "12i", 0.0074, 0.3342, 0.869]], "relaxed_in": "r²SCAN+rVV10", "starting_structure": "a guess, made by putting other elements into another crystal's structure, and relaxing or resizing it with learned potentials"}, "values": {"band_gap_eV": 0.0}, "ground_state": {"method": "r²SCAN+rVV10", "program": "dft", "energy_above_hull_meV_per_atom": 13, "band_gap_eV": 0.0, "band_gap_with_spin_orbit_eV": 0.0, "magnetic_order": "ferromagnetic"}, "notes_on_the_results": {"notes": ["It isn't counted as a half-metal in HSE06: the minority spin has a gap of 0.70 eV, but the Fermi level lies at or beyond its lower edge."]}, "run_times": {"this_property": ["HSE06 single point with band energies, 2 runs (20 atoms, 50 k-points, bands at 4 k-points, spin-polarised): 2.2 to 3.4 min each on 32 vCPUs.", "PBEsol+U single point, 3 runs (20 atoms, 18 k-points, spin-polarised): 83 s to 4.0 min each on 4 vCPUs (AMD EPYC), summing to 8.0 min.", "PBEsol+U single point (20 atoms, 18 k-points, spin-polarised): 3.3 min on 16 vCPUs (Intel Xeon).", "PBEsol+U search for the lowest filling of the orbitals (20 atoms, 18 k-points, spin-polarised, light settings): 4.9 min on 16 vCPUs (Intel Xeon).", "PBEsol+U single point, 3 runs (20 atoms, 18 k-points, spin-polarised): 16 to 61 s each on 4 vCPUs (AMD EPYC), summing to 2.2 min.", "Together these used 5.8 vCPU-hours."]}}